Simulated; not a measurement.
{"film": "amorphous Si₃N₄", "guest": "Y", "charge": "+1", "method": "Plane-wave PAW DFT in our DFT code, at Γ, in fixed periodic cells with one added atom of the guest. Many starts were proposed by a learned potential, and r²SCAN found every structure here, with a cutoff of 330 eV, coarse grids and a held total spin. Energies are single points at those structures, with a free spin and the program's search for lower electronic states, in r²SCAN, r²SCAN+rVV10 and PBEsol at 570 eV, and in HSE06 and DD-PBE0 at 510 eV. (The cutoffs are smooth, and the program's warnings quote their upper ends, 10% higher.) Another method may prefer another site, spin or path than r²SCAN's. DD-PBE0 is PBE0 with 1/ε∞ of exact exchange, here 0.24. A full shell with a wide gap was tested for a magnetic state only in r²SCAN. There is no spin–orbit coupling, and no thermal or zero-point term. A cell's highest filled and lowest empty Kohn–Sham levels are given where they lie at the guest, shifted for its images, which can put them outside the gap.", "cells": "The film is modelled by 6 periodic cells, with no surface, which were chosen from 32 for a low energy, a wide gap and few dangling bonds. First learned NEP potentials quenched them from the melt at a median rate of about 20 K/ps and a chosen density, with springs against gas molecules, and the learned PET-MAD-S 1.6 annealed those. r²SCAN, in an earlier build of our DFT code, then aged each by keeping whichever of over 100 local disturbances lowered it, and r²SCAN+rVV10 relaxed it to zero stress. This record uses 4 of them.", "check_against_measurements": "This film and charge haven't been checked. In the method's main check, which it missed, singly charged ions' barriers in SiO₂ and As₂Se₃ were about a quarter too low. Six looser comparisons were from 56% too low to 31% too high, and four disputed or doubtful measurements were missed by factors of 2 to 9.", "known_errors": "Cells' barriers scatter by a median 21% of their mean. A missed chain leaves a barrier too high, and a missed site too low. Searched twice as hard from another seed, 11 barriers under 2.8 eV moved by a mean of 7% (37% at worst). Higher ones are usually too high: 11 moved by a mean of 12% (39% at worst), mostly downwards. The RPA, at r²SCAN's structures, differed from 113 full shells' barriers by a mean of 4%, and VASP's r²SCAN from 14 barriers by 1%. In cells four times as large, 9 barriers at charge +1 moved by a mean of 1.4%, and 3 other saddles weren't found again. Real films have rarer and deeper traps, and other defects, than a few small cells do.", "film_alone": {"atoms_in_a_cell": {"N": 64, "Si": 48}, "density_g_per_cm3": 3.08, "r²SCAN_permittivity_at_Γ_as_a_median_of_three_cells": {"static": 8.44, "optical": 4.11}, "gap_at_Γ_eV": {"r²SCAN": 3.44, "r²SCAN+rVV10": 3.4, "PBEsol": 2.91, "HSE06": 4.31, "DD-PBE0": 4.98}, "flaws_summed_over_these_cells": {"N with 4 bonds": 14, "N with 2 bonds": 8, "Si with 5 bonds": 6}}, "definitions": "A cell's barrier is the highest top on the lowest chain of hops found that takes the guest from its lowest site to a site at least 10 Å away, and counts from the lowest site. The search, in r²SCAN, pulled the guest from the low sites in many directions, ran elastic bands between some of them, converged the saddles that mattered, and relaxed to both sides of each. The other methods were run only at the first site and r²SCAN's one or two highest tops, so they can miss their own highest. It's that atom's own barrier, with no field and no other defect. The charge is the whole cell's, and the barrier has no correction for its images. The film's strain energy is that of its atoms as they stand, with the guest taken away, over the untouched film. Its lasting change compares the last site with the first, each emptied and relaxed. Two of the film's atoms count as bonded up to 0.33 Å over their covalent radii's sum, unless both are Si, Ge, B or P and they share two or more N, O or C neighbours. A bond is listed as broken or made only if their distance also changes by over 0.5 Å, and a metal's contacts with metals, Si or Ge aren't listed.", "this_charge's_mean_energy_over_the_stablest_at_mid-gap_eV": {"r²SCAN": 0.0, "HSE06": 0.0}, "methods_spread_percent_of_r²SCAN's": 7, "methods_agree_on_the_cells'_order": true, "by_cell": {"cell 1": {"search": "8 paths that a learned potential proposed, 273 pulls (95 of them drawing together atoms of the film that had lost a bond) and 8 bands met 135 sites and 34 converged saddles, in 11,082 force calls, of which the last 7,017 gained little or nothing.", "r²SCAN": {"lowest_site": {"film's_bonds_changed": {"broken": {"Si–N": 1}}, "neighbours_Å": "N 2.36, N 2.56, Si 2.61, N 2.65, N 2.66, N 2.78, N 2.80, N 3.05", "guest's_Bader_charge_e": 1.95, "cell's_moment_μB": 0, "highest_filled_level": {"over_the_film's_valence_edge_eV": 0.02, "share_on_the_guest": 0.2}, "lowest_empty_level": {"over_the_film's_valence_edge_eV": 2.69, "share_on_the_guest": 0.47}, "film's_strain_energy_eV": 3.23, "atoms_within_3.6_Å_of_the_guest_xyz": "N 1.46 1.72 -0.69; N 2.02 -1.29 0.89; Si -2.29 1.05 0.70; N -0.46 0.66 -2.53; N -1.58 2.05 -0.61; N 0.36 2.12 1.77; N -1.73 -2.12 -0.59; Si 1.15 1.32 -2.41; N -0.35 -2.35 1.91; Si 1.17 -1.72 2.44; N 0.69 -0.23 3.16; Si -0.64 -3.15 0.41; Si 1.15 3.03 0.49; Si -1.86 1.76 -2.31; Si 2.34 -2.50 -0.39; Si 1.42 1.32 2.95; N 2.57 0.32 -2.42; N -3.55 -0.05 -0.03; N 0.83 -3.45 -0.41"}, "highest_top": {"distance_from_the_lowest_site_Å": 9.6, "film's_bonds_changed_since_then": {"broken": {"Si–N": 2}, "made": {"Si–N": 2, "Si–Si": 1}}, "neighbours_Å": "N 2.06, N 2.12, N 2.27, N 2.55, N 2.73, N 3.16", "cell's_moment_μB": 0, "lowest_empty_level": {"over_the_film's_valence_edge_eV": 2.8, "share_on_the_guest": 0.42}, "film's_strain_energy_eV": 8.18, "atoms_within_3.6_Å_of_the_guest_xyz": "N 0.70 -1.57 -1.13; N -1.08 1.58 0.92; N 1.82 1.02 0.90; Si -0.89 -2.09 -1.07; N -1.74 -0.75 -1.70; Si 0.43 2.13 1.57; N -1.62 -2.13 0.52; Si 2.62 1.54 -0.63; N 1.37 2.59 -1.19; Si -2.30 2.31 -0.02; Si 1.88 -2.63 -0.79; N 3.08 0.25 -1.72; Si 3.06 0.06 1.82"}, "hops": [{"top_eV": 3.63, "neighbours_at_the_top_Å": "N 2.29, N 2.53, N 2.56, N 2.66, N 2.75, N 2.93, N 3.12, N 3.12", "next_site_eV": 2.09, "neighbours_there_Å": "N 2.09, N 2.42, N 2.44, N 2.47, N 2.50, N 2.67", "guest_moves_Å": 0.7, "film's_largest_move_Å": 1.3}, {"top_eV": 3.98, "neighbours_at_the_top_Å": "N 2.20, N 2.43, N 2.64, N 2.68, N 2.71, N 2.75, N 2.81, N 2.83, Si 2.96, N 3.16", "next_site_eV": 1.38, "neighbours_there_Å": "N 2.32, N 2.50, N 2.56, N 2.58, N 2.61, N 2.75, N 2.85, N 2.91", "guest_moves_Å": 1.5, "film's_largest_move_Å": 1.5, "lesser_sites_passed": 1}, {"top_eV": 3.69, "neighbours_at_the_top_Å": "N 2.29, N 2.31, N 2.37, Si 2.50, N 2.57, N 2.85, N 2.97", "next_site_eV": 0.74, "neighbours_there_Å": "N 2.16, N 2.29, N 2.33, N 2.51, Si 2.64, N 2.88", "guest_moves_Å": 6.0, "film's_largest_move_Å": 1.6, "lesser_sites_passed": 3}, {"top_eV": 2.74, "neighbours_at_the_top_Å": "N 2.12, N 2.28, N 2.38, N 2.39, N 3.00, N 3.11", "next_site_eV": 1.48, "neighbours_there_Å": "N 2.13, N 2.29, N 2.33, N 2.39, Si 2.70, N 2.90", "guest_moves_Å": 0.5, "film's_largest_move_Å": 1.4}, {"top_eV": 2.9, "neighbours_at_the_top_Å": "N 2.31, N 2.43, N 2.48, Si 2.53, N 2.68, N 2.70, N 2.74, N 2.88, N 3.13", "next_site_eV": 0.49, "neighbours_there_Å": "N 2.29, N 2.37, N 2.49, N 2.56, N 2.57, N 2.66, N 2.86, N 2.97, N 3.17", "guest_moves_Å": 2.4, "film's_largest_move_Å": 1.2, "lesser_sites_passed": 4}, {"top_eV": 4.54, "neighbours_at_the_top_Å": "N 2.06, N 2.12, N 2.27, N 2.55, N 2.73, N 3.16", "next_site_eV": 0.08, "neighbours_there_Å": "N 2.17, N 2.32, N 2.34, N 2.38, N 2.43, N 2.77, N 3.04, N 3.12", "guest_moves_Å": 3.6, "film's_largest_move_Å": 0.3}], "film's_bonds_changed_at_the_end": {"broken": {"Si–N": 2}, "made": {"Si–N": 1, "Si–Si": 1}}, "lasting_change_in_the_film_eV": 0.78}}, "cell 2": {"search": "8 paths that a learned potential proposed, 448 pulls (180 of them drawing together atoms of the film that had lost a bond) and 13 bands met 191 sites and 54 converged saddles, in 17,206 force calls, of which the last 7,309 gained little or nothing.", "r²SCAN": {"lowest_site": {"film's_bonds_changed": {"broken": {"Si–N": 6}, "made": {"Si–N": 4, "Si–Si": 1}}, "neighbours_Å": "N 2.18, N 2.21, N 2.38, N 2.44, N 2.64, N 2.80, N 3.13", "cell's_moment_μB": 0, "film's_strain_energy_eV": 6.67, "atoms_within_3.6_Å_of_the_guest_xyz": "N -1.85 -0.87 0.75; N -0.73 1.24 1.67; N 1.01 -2.12 -0.40; N 1.29 0.05 -2.07; N 2.31 1.25 0.20; N -0.56 2.51 -1.10; Si -2.30 0.53 1.54; Si 2.04 -1.50 -1.54; N -1.45 -0.82 -2.65; Si 2.38 1.36 -1.60; Si 0.05 -0.05 -3.31; Si -0.16 -3.35 -0.12; Si -2.34 2.32 -0.97; N -3.13 1.40 0.29; N 0.50 -1.99 2.78; N -1.73 -2.96 -0.80; Si -2.75 -2.22 0.35"}, "highest_top": {"distance_from_the_lowest_site_Å": 6.7, "film's_bonds_changed_since_then": {"broken": {"Si–N": 10, "Si–Si": 1}, "made": {"Si–N": 9, "Si–Si": 1}}, "neighbours_Å": "N 2.14, N 2.19, N 2.21, N 2.42, N 2.67, N 2.77", "guest's_Bader_charge_e": 2.13, "cell's_moment_μB": 0, "lowest_empty_level": {"over_the_film's_valence_edge_eV": 2.83, "share_on_the_guest": 0.11}, "film's_strain_energy_eV": 12.41, "atoms_within_3.6_Å_of_the_guest_xyz": "N -1.12 -1.67 -0.74; N -0.49 2.01 -0.73; N -0.31 0.07 2.19; N 1.38 -1.18 -1.61; N 1.44 -1.92 1.16; N 2.46 0.93 0.86; Si 0.85 -1.03 2.52; Si -0.17 -2.13 -2.05; Si 2.39 -1.74 -0.31; Si 0.49 2.27 -2.05; Si -0.57 3.00 0.55; N 0.27 0.87 -3.03; Si 1.74 -0.14 -2.96; N 2.09 2.42 -1.46"}, "hops": [{"top_eV": 1.91, "neighbours_at_the_top_Å": "N 2.16, N 2.31, N 2.32, N 2.46, N 2.56, N 2.66, N 3.06", "next_site_eV": 0.38, "neighbours_there_Å": "N 2.18, N 2.27, N 2.37, N 2.38, N 2.43, N 2.79, N 2.80", "guest_moves_Å": 0.5, "film's_largest_move_Å": 1.4, "lesser_sites_passed": 2}, {"top_eV": 5.97, "neighbours_at_the_top_Å": "N 2.14, N 2.35, N 2.43, N 2.46, N 2.55, N 2.62, N 2.92, N 2.95", "next_site_eV": 2.76, "neighbours_there_Å": "N 2.15, N 2.24, N 2.39, N 2.50, N 2.51, N 2.70, N 3.04, N 3.05, N 3.15", "guest_moves_Å": 3.6, "film's_largest_move_Å": 1.9, "lesser_sites_passed": 6}, {"top_eV": 5.54, "neighbours_at_the_top_Å": "N 2.15, N 2.23, N 2.34, N 2.65, N 2.67, N 2.80, Si 2.90, N 3.06, N 3.14", "next_site_eV": 1.86, "neighbours_there_Å": "N 2.12, N 2.16, N 2.40, N 2.46, N 2.64, N 2.92, N 3.03", "guest_moves_Å": 2.6, "film's_largest_move_Å": 2.4, "lesser_sites_passed": 5}, {"top_eV": 6.32, "neighbours_at_the_top_Å": "N 2.14, N 2.19, N 2.21, N 2.42, N 2.67, N 2.77", "next_site_eV": 3.3, "neighbours_there_Å": "N 2.20, N 2.20, N 2.22, N 2.42, N 2.77, N 2.85, N 2.94", "guest_moves_Å": 2.8, "film's_largest_move_Å": 2.7, "lesser_sites_passed": 6}, {"top_eV": 4.98, "neighbours_at_the_top_Å": "N 2.08, N 2.11, N 2.28, N 2.50, N 2.72, N 2.74, N 3.09", "next_site_eV": 1.72, "neighbours_there_Å": "N 2.12, N 2.27, N 2.35, N 2.36, N 2.38, Si 2.60, N 2.77, N 2.98", "guest_moves_Å": 2.2, "film's_largest_move_Å": 1.8}, {"top_eV": 4.39, "neighbours_at_the_top_Å": "N 2.15, N 2.16, N 2.20, N 2.64, N 2.68, N 2.74, N 2.97", "next_site_eV": 4.04, "neighbours_there_Å": "N 2.12, N 2.26, N 2.27, N 2.38, N 2.39, N 2.66, N 2.99", "guest_moves_Å": 3.2, "film's_largest_move_Å": 0.9, "lesser_sites_passed": 1}], "film's_bonds_changed_at_the_end": {"broken": {"Si–N": 6, "Si–Si": 1}, "made": {"Si–N": 7, "Si–Si": 1}}, "lasting_change_in_the_film_eV": -3.7}}, "cell 3": {"search": "5 paths that a learned potential proposed, 322 pulls (75 of them drawing together atoms of the film that had lost a bond) and 6 bands met 107 sites and 30 converged saddles, in 10,840 force calls, of which the last 7,036 gained little or nothing.", "r²SCAN": {"lowest_site": {"film's_bonds_changed": {"broken": {"Si–N": 1}, "made": {"Si–Si": 1}}, "neighbours_Å": "N 2.34, N 2.42, N 2.55, N 2.60, N 2.67, N 2.78, N 3.14, N 3.20, Si 3.32", "guest's_Bader_charge_e": 2.17, "cell's_moment_μB": 0, "lowest_empty_level": {"over_the_film's_valence_edge_eV": 2.61, "share_on_the_guest": 0.45}, "film's_strain_energy_eV": 5.34, "atoms_within_3.6_Å_of_the_guest_xyz": "N -0.69 -0.65 -2.14; N 1.31 -1.57 1.29; N -2.19 -1.30 -0.03; N -0.83 -0.33 2.44; N -1.14 1.60 -1.80; N 1.66 1.23 -1.86; Si 0.26 0.86 -2.81; Si 0.08 -1.83 2.39; N 0.66 3.05 0.34; N 3.02 1.02 0.27; Si -2.10 0.30 -2.46; Si 0.10 1.16 3.06; Si 2.12 2.34 1.01; Si -0.21 -2.27 -2.48; N 1.38 -2.39 -1.94; N 1.73 1.53 2.50; Si -1.83 -2.90 -0.11; N -3.14 0.77 1.27; Si -3.51 -0.26 -0.11; Si 3.20 0.60 -1.39"}, "highest_top": {"distance_from_the_lowest_site_Å": 4.7, "film's_bonds_changed_since_then": {"broken": {"Si–N": 3, "Si–Si": 1}, "made": {"Si–N": 2}}, "neighbours_Å": "N 2.06, N 2.12, N 2.44, N 2.47, N 2.54, N 3.15", "guest's_Bader_charge_e": 2.02, "cell's_moment_μB": 0, "film's_strain_energy_eV": 9.44, "atoms_within_3.6_Å_of_the_guest_xyz": "N 1.57 -0.68 1.15; N -1.92 -0.76 -0.48; N 1.87 0.52 -1.48; N -1.19 1.99 -0.84; Si -1.83 0.43 -1.69; N -0.44 -0.10 -2.50; Si 2.59 -0.29 -0.20; Si -1.79 2.30 0.77; Si 1.37 -0.20 2.71; Si 0.96 0.80 -2.84; N -0.44 2.54 1.81; Si -3.12 -0.62 0.66; N -2.94 1.07 1.19; N -0.23 0.20 3.43; N 0.83 -3.38 -0.17; N -0.63 -2.77 2.06; N -0.46 -2.70 -2.25; Si -0.18 3.21 -1.61"}, "hops": [{"top_eV": 5.13, "neighbours_at_the_top_Å": "N 2.08, N 2.24, N 2.29, Si 2.55, N 2.82", "next_site_eV": 2.14, "neighbours_there_Å": "N 2.20, N 2.21, N 2.24, N 2.33, N 2.52, N 2.73, N 3.03", "guest_moves_Å": 3.1, "film's_largest_move_Å": 2.9, "lesser_sites_passed": 3}, {"top_eV": 6.94, "neighbours_at_the_top_Å": "N 2.13, N 2.17, N 2.23, N 2.28, N 2.73, N 2.86, N 2.98", "next_site_eV": 2.36, "neighbours_there_Å": "N 2.08, N 2.19, N 2.31, N 2.38, N 2.51, N 2.56, Si 2.57, N 3.13", "guest_moves_Å": 3.6, "film's_largest_move_Å": 2.9, "lesser_sites_passed": 3}, {"top_eV": 7.04, "neighbours_at_the_top_Å": "N 2.06, N 2.12, N 2.44, N 2.47, N 2.54, N 3.15", "next_site_eV": 3.96, "neighbours_there_Å": "N 2.19, N 2.26, N 2.42, N 2.47, N 2.59, N 2.59, Si 2.74, N 2.80", "guest_moves_Å": 4.0, "film's_largest_move_Å": 2.4, "lesser_sites_passed": 1}, {"top_eV": 6.07, "neighbours_at_the_top_Å": "N 2.22, N 2.25, N 2.37, N 2.46, N 2.56, N 2.65, N 2.70", "next_site_eV": 1.66, "neighbours_there_Å": "N 2.16, N 2.26, N 2.41, N 2.49, N 2.57, N 2.63, N 2.79", "guest_moves_Å": 0.0, "film's_largest_move_Å": 1.5, "lesser_sites_passed": 1}, {"top_eV": 4.17, "neighbours_at_the_top_Å": "N 2.21, N 2.24, N 2.39, N 2.40, N 2.60, N 2.62, N 2.70", "next_site_eV": 1.54, "neighbours_there_Å": "N 2.22, N 2.32, N 2.44, N 2.55, N 2.60, N 2.61, N 2.78, N 2.79", "guest_moves_Å": 2.8, "film's_largest_move_Å": 1.3, "lesser_sites_passed": 2}, {"top_eV": 4.99, "neighbours_at_the_top_Å": "N 2.24, N 2.27, N 2.31, N 2.35, N 2.35, N 2.82, N 3.07", "next_site_eV": 4.88, "neighbours_there_Å": "N 2.21, N 2.22, N 2.22, N 2.29, N 2.35, N 2.99", "guest_moves_Å": 0.8, "film's_largest_move_Å": 1.1, "lesser_sites_passed": 1}], "film's_bonds_changed_at_the_end": {"broken": {"Si–N": 2, "Si–Si": 1}, "made": {"Si–N": 1}}, "lasting_change_in_the_film_eV": 0.0}}, "cell 4": {"search": "3 paths that a learned potential proposed, 932 pulls (332 of them drawing together atoms of the film that had lost a bond) and 20 bands met 239 sites and 50 converged saddles, in 31,859 force calls, of which the last 1,028 gained little or nothing.", "r²SCAN": {"lowest_site": {"film's_bonds_changed": {"broken": {"Si–N": 7}, "made": {"Si–N": 6, "Si–Si": 1}}, "neighbours_Å": "N 2.23, N 2.30, N 2.35, N 2.36, N 2.68, N 3.18", "guest's_Bader_charge_e": 2.04, "cell's_moment_μB": 0, "film's_strain_energy_eV": 3.13, "atoms_within_3.6_Å_of_the_guest_xyz": "N 1.33 1.20 1.33; N -2.07 0.61 -0.79; N 1.65 1.05 -1.30; N 0.48 -2.13 0.92; N 1.25 -1.56 -1.78; Si -2.20 -1.25 -1.32; Si -1.44 -2.43 0.58; Si 2.15 1.97 0.11; Si 1.34 -2.72 -0.43; N 0.13 -0.54 3.13; Si 0.79 1.05 2.92; Si 2.58 -0.32 -1.89; Si -2.95 1.13 0.62; N -2.35 0.62 2.20; Si 1.05 -1.85 2.55; N -1.42 -1.05 -2.91; Si -2.07 1.79 -2.11; Si 1.22 2.56 -2.06; N -1.47 -2.99 -1.09; N -0.47 2.53 -2.43"}, "highest_top": {"distance_from_the_lowest_site_Å": 7.6, "film's_bonds_changed_since_then": {"broken": {"Si–N": 9, "Si–Si": 1}, "made": {"Si–N": 8, "Si–Si": 1}}, "neighbours_Å": "N 2.16, N 2.16, N 2.38, N 2.51, N 2.70, Si 2.70, N 2.72, N 3.21", "guest's_Bader_charge_e": 1.96, "cell's_moment_μB": 0, "highest_filled_level": {"over_the_film's_valence_edge_eV": 0.23, "share_on_the_guest": 0.07}, "lowest_empty_level": {"over_the_film's_valence_edge_eV": 2.93, "share_on_the_guest": 0.27}, "film's_strain_energy_eV": 7.71, "atoms_within_3.6_Å_of_the_guest_xyz": "N 0.43 1.23 -1.72; N 1.42 -0.05 1.63; N -1.41 -1.84 0.56; N 0.24 -1.95 -1.56; N 2.54 -0.81 -0.46; Si -1.03 -1.24 2.17; N -0.28 2.61 0.70; Si -0.09 -2.79 -0.12; Si 0.73 2.60 -0.82; Si -0.24 0.31 -2.85; Si 2.25 -1.43 1.12; N -2.27 2.07 -0.93; Si -1.99 2.42 0.79; N 1.21 -2.85 1.08; N 2.40 2.24 -0.31; Si 1.41 1.12 2.77; Si 3.31 0.79 -0.51; N -1.90 0.03 -2.89; Si -3.02 -1.83 0.02"}, "hops": [{"top_eV": 2.88, "neighbours_at_the_top_Å": "N 2.19, N 2.26, N 2.29, N 2.35, N 2.59", "next_site_eV": 1.79, "neighbours_there_Å": "N 2.19, N 2.20, N 2.30, N 2.44, N 2.65, N 3.05", "guest_moves_Å": 0.2, "film's_largest_move_Å": 2.2, "lesser_sites_passed": 4}, {"top_eV": 3.85, "neighbours_at_the_top_Å": "N 2.19, N 2.20, N 2.30, N 2.41, N 2.69, N 3.05", "next_site_eV": 1.15, "neighbours_there_Å": "N 2.19, N 2.25, N 2.30, N 2.36, N 2.68", "guest_moves_Å": 0.3, "film's_largest_move_Å": 1.3, "lesser_sites_passed": 1}, {"top_eV": 5.52, "neighbours_at_the_top_Å": "N 2.19, N 2.26, N 2.29, N 2.36, N 2.58, Si 2.60, N 2.63, N 2.88", "next_site_eV": 4.74, "neighbours_there_Å": "N 2.13, N 2.22, N 2.32, N 2.50, N 2.57, N 2.71, N 2.74, Si 2.76, N 2.94", "guest_moves_Å": 4.7, "film's_largest_move_Å": 1.3, "lesser_sites_passed": 2}, {"top_eV": 6.06, "neighbours_at_the_top_Å": "N 2.16, N 2.16, N 2.38, N 2.51, N 2.70, Si 2.70, N 2.72, N 3.21", "next_site_eV": 4.98, "neighbours_there_Å": "N 2.20, N 2.26, N 2.31, N 2.35, N 2.54, Si 2.57, N 2.83, N 3.21", "guest_moves_Å": 3.2, "film's_largest_move_Å": 1.5, "lesser_sites_passed": 7}, {"top_eV": 5.75, "neighbours_at_the_top_Å": "N 2.12, N 2.28, N 2.34, N 2.40, N 2.49, Si 2.58", "next_site_eV": 3.13, "neighbours_there_Å": "N 2.09, N 2.20, N 2.29, N 2.49, N 2.64, N 2.87", "guest_moves_Å": 2.2, "film's_largest_move_Å": 2.3, "lesser_sites_passed": 2}, {"top_eV": 5.16, "neighbours_at_the_top_Å": "N 2.09, N 2.19, N 2.32, Si 2.61, N 2.70, N 2.80, N 2.92, N 2.96", "next_site_eV": 3.14, "neighbours_there_Å": "N 2.11, N 2.25, N 2.42, N 2.44, N 2.57, N 2.69, N 2.80, N 2.81", "guest_moves_Å": 2.4, "film's_largest_move_Å": 1.5}], "film's_bonds_changed_at_the_end": {"broken": {"Si–N": 10, "Si–Si": 1}, "made": {"Si–N": 11, "Si–Si": 1}}, "lasting_change_in_the_film_eV": 2.34}}}, "doubts": ["Some of these results are doubtful; see the notes after them."], "notes_on_the_results": {"doubts": ["At the lowest site in cell 1, the guest binds to or undoes a flaw of the cell's own (N with 4 bonds), which may hold some of the charge, and may be rarer in a real film.", "At the lowest site in cell 2, the guest binds to or undoes a flaw of the cell's own (N with 4 bonds, Si with 5 bonds), which may hold some of the charge, and may be rarer in a real film.", "At the lowest site in cell 3, the guest binds to or undoes a flaw of the cell's own (N with 2 bonds, N with 4 bonds), which may hold some of the charge, and may be rarer in a real film.", "In cell 3 the guest leaves the film damaged, so a lower way probably exists, which may be a collective one.", "At the lowest site in cell 4, the guest binds to or undoes a flaw of the cell's own (N with 2 bonds, N with 4 bonds, Si with 5 bonds), which may hold some of the charge, and may be rarer in a real film.", "In cell 4 the guest leaves the film damaged, so a lower way probably exists, which may be a collective one.", "The search in cell 4 was still finding lower chains or sites near its end."]}, "run_times": ["further relaxations at one charge, in r²SCAN at the searches' cutoff, in our DFT code, 4 runs (113 atoms): 727 to 1,088 s each on 8 vCPUs (AMD EPYC).", "a stretch of the search for hops, in r²SCAN at the searches' cutoff, in our DFT code, 17 runs (113 atoms): 327 to 7,667 s each on 8 vCPUs (AMD EPYC, Intel Xeon).", "searches for saddles and their ends with a learned potential, and not DFT, 8 runs (113 atoms): 334 to 683 s each on one shared H100.", "saddles from proposed paths, in r²SCAN at the searches' cutoff, in our DFT code, 4 runs (113 atoms): 938 to 3,635 s each on 8 vCPUs (AMD EPYC).", "single points in r²SCAN, with the search for lower states, in our DFT code, 16 runs (112 to 113 atoms): 25 to 1,327 s each on 8 vCPUs (AMD EPYC, Intel Xeon, Intel Xeon 6975P-C, Intel Xeon Platinum 8259CL).", "single points in r²SCAN, then r²SCAN+rVV10, then PBEsol, with the search for lower states, in our DFT code, 9 runs (113 atoms): 98 to 372 s each on 8 vCPUs (AMD EPYC, Intel Xeon, Intel Xeon 6975P-C, Intel Xeon Platinum 8259CL).", "single points in HSE06, then DD-PBE0, with the search for lower states, in our DFT code, 5 runs (113 atoms): 21 to 22 s each on one H200.", "relaxations of the film with the guest taken out, in r²SCAN at the searches' cutoff, in our DFT code, 4 runs (112 atoms): 163 to 407 s each on 4 vCPUs (AMD EPYC, AMD EPYC 9755, Intel Xeon).", "a stretch of the search for hops, in r²SCAN at the searches' cutoff, in our DFT code, 4 runs (113 atoms): 966 to 8,060 s each on 16 vCPUs (Intel Xeon).", "single points in HSE06, then DD-PBE0, with the search for lower states, in our DFT code, 4 runs (113 atoms): 23 to 31 s each on one H100.", "bands that could complete a lower chain, in r²SCAN at the searches' cutoff, in our DFT code, 2 runs (113 atoms): 48 to 54 s each on one H100.", "a stretch of the search for hops, in r²SCAN at the searches' cutoff, in our DFT code (113 atoms): 1,202 s on one H100."]}